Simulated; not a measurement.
{"fragment": "CoCl2", "formula": "CoCl2", "covered_by": "H*, 6 in the cell, or 6.6 a nm²", "face": "CoAl(110)", "about": "Part of a network of reactions for the thermal atomic layer deposition of CoAl on itself. The slab was cut from the crystal at rev-vdW-DF2's lattice (a = 2.839 Å), and is 6.2 Å thick, with its lowest 50% of atoms held and Al and Co outermost. It's the face that NiAl and RhAl have lowest in rev-vdW-DF2, and its surface energy is 5% above that of CoAl's own lowest, (210), at the middle of the film's range of chemical potentials. In rev-vdW-DF2's tests of this slab with Cl, CO and an adatom, a finer k-mesh than the energies' moved an energy of adsorption by up to 0.02 eV (0.8%), a wider cell (where the site was the same) by 0.006 eV (0.3%), and more held layers by 0.04 eV (1.9%), where the percentages are of those energies' mean size. The clean slab has no moment in rev-vdW-DF2, but r²SCAN+rVV10 has a magnetic state that is 41 meV an atom lower, which isn't used.", "method": "Plane-wave PAW DFT in our DFT code. rev-vdW-DF2 made the structures and vibrations, from starts that learned potentials proposed, and r²SCAN+rVV10, optB88-vdW and RPBE are single points on those structures. optB88-vdW is close kin to rev-vdW-DF2, so their agreement shows little. RPBE has no dispersion, so it binds large fragments too weakly, to the slab and to each other. A star marks what is adsorbed. Energies are electronic, with no zero-point energy unless they say so. PET-MAD ran with D3 dispersion. The slab is Al32Co32, with its lowest 32 atoms held, in a cell of 0.91 nm² by 22.5 Å, with a dipole correction. Its k-mesh is 2×2 shifted for structures and 3×3 shifted for energies, which are extrapolated from a Gaussian smearing of 0.2 eV. Each energy had a search for lower electronic states. rev-vdW-DF2's also tested for a magnet, and the other methods have spin only where it found one. In a bond or a structure the slab's atoms are marked (s) and the layer's (l), and z is from the slab's highest atom under the layer alone. Atoms count as bonded within 1.22 times the sum of their covalent radii plus 0.1 Å, and hollows of different stacking aren't told apart. Wavenumbers are with the slab held still, so by the reduced mass the stretch of a bond to one of its atoms is too low, by up to about half where that atom is much the lighter. The layer is held still too, so the stretch of a heavy atom's bond to one of its light atoms can be several times too low. The layer's copies are spectators, and whatever the equation names is added to them. Every structure has that same count, which stay whole on the slab but are arranged anew, and its energy is taken against the layer alone, as its own search arranged it, which needn't be the lowest way. What is added can squeeze the spectators into the rest of a small cell, which can cost more than on a wide face at this coverage. Only a metal atom that is added, bare or in a complex, may bond to spectators, and not if one of its ligands is their like. Any other bond to one counts as another species, and so as another step. Whether such a layer would form, or last at a process's temperature, isn't tested here.", "the_layer_alone_in_rev-vdW-DF2": {"copies_by_their_bonds": {"H to 2 Co": 6}}, "known_errors": ["Against 9 binding energies of H, O and small molecules on Ru, Rh and Ir, derived from measurements, the mean absolute error was 0.33 eV (29% of the mean size) in rev-vdW-DF2, 0.49 (43%) in r²SCAN+rVV10, 0.33 (29%) in optB88-vdW and 0.29 (25%) in RPBE. In rev-vdW-DF2, all of them were too strong. RPBE's error is mostly that of NH₃ and two alkanes, which it binds too weakly or not at all. In rev-vdW-DF2, 7 differences between them of over 0.2 eV (0.61 on average) were 25% off, and 100% had the right sign. So rev-vdW-DF2 missed our pass mark (0.2 eV and 25%, with differences under 50% off and 85% right in sign). Trends between faces are barely tested. No measured case had a halogen, a precursor or a large ligand, or was on Mo or a compound.", "In all 26 whole reactions that were checked against tabulated enthalpies (of metal halides, carbonyls and RuO₄), all four methods put the way from the gaseous precursor to the film too far uphill, by a mean 1.6 to 1.9 eV a molecule (47% to 57% of the mean size). Their spread doesn't show this error, and how it's shared among the steps is unknown.", "That check is of clean faces. Among spectators only two values were checked, water's binding among O on Ru and CO's barrier to burning among O on Rh (with 0.44 of a layer, against the measured 0.5), and the mean absolute error was 0.18 eV (20% of the mean size) in rev-vdW-DF2, 0.33 (37%) in r²SCAN+rVV10, 0.18 (21%) in optB88-vdW and 0.27 (30%) in RPBE. These are too few for a pass.", "A lower arrangement may exist. A fragment that is no step's reactant has seldom had such a start.", "Of 161 random states and tops on covered faces, a search twice as long from another seed found one lower by over 0.1 eV for 29 (18%), by 1.12 eV at most, and only a higher one for 25. It found one for 1 of the 2 that had none.", "In 14 random cases with no spin in the narrower cells, VASP's r²SCAN+rVV10 gave the saddles' heights over their two ends within 0.008 eV of this program's on average (1.0% of their mean size), and 0.04 eV at worst."], "search": "The learned potential PET-MAD relaxed 56 starts, and then 32 changes to the lowest. The starts brought the free molecule down onto the layer or into a hole in it, or took its poses from the clean face, so a lower form may lie behind a barrier. Another learned potential relaxed the lowest again. DFT relaxed 5 of the proposed structures.", "reaction": "CoCl2(g) → CoCl2*", "its_energy_eV": {"covered": {"rev-vdW-DF2": -2.74, "optB88-vdW": -2.69, "RPBE": -1.64, "range": "1.10 eV, 47% of their mean size (0.05 eV without RPBE)", "signs": "agree"}, "clean": {"rev-vdW-DF2": -3.05, "optB88-vdW": -2.95, "RPBE": -1.76}}, "rise_from_the_clean_face_eV": {"rev-vdW-DF2": 0.31, "optB88-vdW": 0.25, "RPBE": 0.12, "range": "0.19 eV, 84% of their mean size (0.06 eV without RPBE)", "signs": "agree"}, "entrance": "PET-MAD pressed the molecule through the layer onto the slab and lifted it off in several ways, and DFT relaxed only the highest point of the lowest one or two, with the height of its centre held and springs that keep its bonds from stretching far, which can raise it. A point whose layer then moved by over 0.8 Å is passed over, so the easiest way in may be lower. It lay 2.7 Å from the slab, and at -0.69 eV against the free molecule in rev-vdW-DF2. So no clear barrier over the gas was seen, but the potential may hide one further in. The layer moved by up to 0.4 Å in that relaxation, so a point further in may lie higher.", "in_rev-vdW-DF2": {"bonded": "Co to 1 Al and 2 Co; Cl to 1 Co; Cl to 1 Al", "bonded_on_the_clean_face": "Co to 2 Al and 2 Co; Cl to 1 Co (×2)", "bonds_to_the_slab_Å": {"Co1–Co(s)": [2.26, 2.68], "Co1–Al(s)": [2.43], "Cl2–Co(s)": [2.3], "Cl3–Al(s)": [2.54]}, "own_bonds_Å": {"Co1–Cl2": 2.21, "Co1–Cl3": 2.2}, "bader_charge_e": -0.95, "bader_charges_e": {"Co1": 0.22, "Cl2": -0.53, "Cl3": -0.64}, "work_function_eV": {"the_layer_alone": 4.85, "with_it": 5.1}, "moment_of_the_cell_μB": 2.73, "wavenumbers_cm-1": "45 54 82 125 129 174 195 256 337", "to_the_nearest_spectators_Å": ["Co1–H(l) 2.78", "Cl3–H(l) 3.15", "Co1–H(l) 3.65"], "structure_Å": "Co1 0.00 0.00 1.79; Cl2 0.55 2.08 2.29; Cl3 -0.06 -2.02 2.65; Al(s) 1.50 -0.46 -0.06; Co(s) 0.65 1.88 0.01; Co(s) -1.06 -0.47 -0.15; Al(s) -0.16 -2.76 0.22; H(l) -2.10 -1.51 0.77; H(l) 1.59 -4.00 0.84; H(l) 3.13 -1.60 0.82"}, "doubts": ["Some of these results are doubtful; see the notes after them."], "notes_on_the_results": {"doubts": ["CoCl2* has a moment, but r²SCAN+rVV10 would make the whole slab a magnet. So that method ran without spin, and its energy includes rev-vdW-DF2's change with spin, of -0.43 eV.", "CoCl2* on the clean face has a moment, but r²SCAN+rVV10 would make the whole slab a magnet. So that method ran without spin, and its energy includes rev-vdW-DF2's change with spin, of -0.02 eV.", "On PET-MAD 13 of 112 starts of CoCl2* on the clean face broke up, so it may split as it lands. Its state is only the lowest that stayed whole."]}, "run_times": ["a search for a fragment's layers with the learned potential PET-MAD (85 atoms): 1,610 s on 16 vCPUs (AMD EPYC).", "anneals by molecular dynamics, and relaxations with a learned potential, and not DFT (70 atoms): 85 s on one shared H100.", "relaxations with a learned potential, and not DFT, 2 runs (70 to 73 atoms): 1 to 2 s each on one shared H100.", "rev-vdW-DF2 relaxation of a slab in our DFT code, 10 runs (70 to 73 atoms): 40 to 512 s each on 16 vCPUs (AMD EPYC, Intel Xeon).", "rev-vdW-DF2 single point on a slab in our DFT code, with a search for lower electronic states, 6 runs (70 to 73 atoms): 21 to 552 s each on 16 vCPUs (AMD EPYC, Intel Xeon).", "a search for a fragment's poses with the learned potential PET-MAD (67 atoms): 398 s on 16 vCPUs (Intel Xeon).", "a search for a fragment's poses among spectators with the learned potential PET-MAD (73 atoms): 368 s on 16 vCPUs (AMD EPYC).", "r²SCAN+rVV10 single point on a slab in our DFT code, with a search for lower electronic states, 3 runs (70 to 73 atoms): 95 to 304 s each on 16 vCPUs (AMD EPYC, Intel Xeon).", "optB88-vdW single point on a slab in our DFT code, with a search for lower electronic states, 3 runs (70 to 73 atoms): 32 to 727 s each on 16 vCPUs (AMD EPYC, Intel Xeon).", "RPBE single point on a slab in our DFT code, with a search for lower electronic states, 3 runs (70 to 73 atoms): 33 to 3,122 s each on 16 vCPUs (AMD EPYC, Intel Xeon).", "rev-vdW-DF2 force constants of an adsorbate by finite differences in our DFT code (73 atoms): 232 s on 16 vCPUs (AMD EPYC).", "rev-vdW-DF2 relaxation with a molecule's height held in our DFT code, with the learned potential PET-MAD choosing the steps, 2 runs (73 atoms): 427 to 534 s each on 16 vCPUs (Intel Xeon)."]}